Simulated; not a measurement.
{"formula": "Na4GeO4", "space_group": "P-1", "property": "dielectric response", "method": {"name": "r²SCAN perturbation theory, at 0 K", "program": "dft", "known_error": "In our tests against measurements, in r²SCAN, electronic permittivities of main-group and closed-shell compounds were typically 4% too high (65 crystals), and static ones under 20 were 4% off (85, mostly measured at room temperature)."}, "notes": ["The indices and the reflectance, at normal incidence, hold well below the gap and above the vibrations, and the polarisability is by Clausius and Mossotti's relation. A single permittivity is a mean over directions, and the single index and the reflectance follow from the mean electronic permittivity. The principal indices are listed lowest first, and the birefringence is their spread.", "Tensors have x along a and y in the plane of a and b, and a Born tensor is that of the atom at its site's listed position, with a row for each direction of the field. An element's sites are numbered in the structure's order.", "The listed frequencies are harmonic, at Γ and transverse, with each degenerate set given once. Stability away from Γ wasn't calculated.", "The remaining notes are on the crystal's structure and ground state.", "The gap in r²SCAN is typically 20 to 30% too narrow, by our tests."], "values": {"static_permittivity": 6.3, "electronic_permittivity": 2.56, "ionic_permittivity": 3.74, "refractive_index": 1.6, "principal_refractive_indices": [1.596, 1.6, 1.604], "birefringence": 0.009, "reflectance_below_the_gap": 0.053, "electronic_polarisability_Å3_per_formula_unit": 9.87, "static_permittivity_tensor": [[6.06, -0.43, 0.09], [-0.43, 7.01, -0.2], [0.09, -0.2, 5.82]], "electronic_permittivity_tensor": [[2.55, 0, 0], [0, 2.57, 0.01], [0, 0.01, 2.56]], "born_charges_e": [{"site": "Na1", "mean": 1.04, "tensor": [[1.14, -0.06, 0.06], [-0.09, 0.96, 0], [0.04, -0.03, 1.02]]}, {"site": "Na2", "mean": 1.04, "tensor": [[1.03, -0.06, 0.01], [-0.07, 1.09, 0], [-0.05, -0.02, 1.0]]}, {"site": "Na3", "mean": 1.01, "tensor": [[1.03, 0.03, -0.04], [0.04, 1.0, -0.03], [0.04, 0.03, 0.98]]}, {"site": "Na4", "mean": 0.98, "tensor": [[0.86, 0.11, -0.02], [0.13, 1.04, 0.03], [-0.03, 0.01, 1.03]]}, {"site": "Ge", "mean": 2.61, "tensor": [[2.54, 0.02, 0.05], [0.03, 2.62, 0.07], [0.03, 0.06, 2.69]]}, {"site": "O1", "mean": -1.65, "tensor": [[-1.89, -0.42, 0.17], [-0.43, -1.62, 0.1], [0.22, 0.14, -1.45]]}, {"site": "O2", "mean": -1.67, "tensor": [[-1.44, 0.18, -0.19], [0.24, -1.88, 0.39], [-0.17, 0.36, -1.69]]}, {"site": "O3", "mean": -1.68, "tensor": [[-1.73, 0.35, 0.26], [0.29, -1.65, -0.32], [0.24, -0.26, -1.65]]}, {"site": "O4", "mean": -1.67, "tensor": [[-1.53, -0.15, -0.29], [-0.13, -1.56, -0.23], [-0.32, -0.29, -1.93]]}], "infrared_active_frequencies_cm-1": [118, 144, 150, 168, 180, 194, 202, 212, 224, 240, 245, 259, 267, 273, 281, 345, 362, 374, 387, 396, 672, 678, 715, 743], "permittivity_that_each_adds": [0.65, 0.02, 0.05, 0.15, 0.03, 0.27, 0.16, 0.34, 0.0, 0.21, 0.13, 0.09, 0.06, 0.19, 0.11, 0.09, 0.25, 0.11, 0.26, 0.13, 0.14, 0.14, 0.09, 0.04], "other_optical_frequencies_cm-1": [93, 115, 129, 133, 144, 170, 176, 186, 203, 205, 224, 231, 246, 265, 270, 272, 278, 295, 356, 358, 387, 390, 432, 675, 700, 727, 755], "highest_polar_longitudinal_frequency_cm-1": 788}, "structure": {"cell": {"a": 5.664, "b": 5.673, "c": 8.563, "alpha": 81.3, "beta": 71.41, "gamma": 68.08}, "sites": [["Na", "2i", 0.0197, 0.2661, 0.4353], ["Na", "2i", 0.1065, 0.7288, 0.1792], ["Na", "2i", 0.2593, 0.2432, 0.013], ["Na", "2i", 0.4483, 0.2399, 0.6038], ["Ge", "2i", 0.343, 0.721, 0.755], ["O", "2i", 0.1401, 0.5305, 0.8047], ["O", "2i", 0.2042, 0.9741, 0.6239], ["O", "2i", 0.3373, 0.4702, 0.3613], ["O", "2i", 0.3518, 0.846, 0.9273]], "relaxed_in": "r²SCAN", "starting_structure": "a calculated one from the Materials Project"}, "ground_state": {"method": "r²SCAN", "program": "dft", "energy_above_hull_meV_per_atom": 0, "magnetic_order": "none"}, "notes_on_the_results": {"notes": ["Of the 3.74 that the ions add to the mean permittivity, 0.65 comes from the vibration at 118 cm⁻¹ (kinetic energy 58% Na and 41% O) and 0.34 from that at 212 cm⁻¹ (70% Na, 18% O and 12% Ge). The polar vibrations' mean frequency, weighted by what each adds and taken over inverse squares, is 199 cm⁻¹.", "The lowest optical vibration's kinetic energy is 72% Na and 26% O, and the highest one's 82% O and 18% Ge.", "The structure's symmetry forbids piezoelectricity."]}, "run_times": {"this_property": ["r²SCAN DFPT Γ-point phonons, permittivity and Born charges with their ground state (18 atoms, 48 k-points, further k-points of its own for the field's response): 52 s on 16 vCPUs (AMD EPYC)."]}}